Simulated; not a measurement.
{"formula": "Sr2Pt3Sn4Ge", "space_group": "P-4m2", "property": "Bader charges", "method": {"name": "r²SCAN, with Bader's analysis of the density", "program": "our DFT code", "known_error": "In our tests on over 100 crystals, our DFT code's and VASP's mean charges of an element differed by 0.01 e in the median, and by about 0.3 e at most, in perchlorates, where our DFT code's match a calculation with all the electrons."}, "notes": ["Sites are numbered by element in the order of the structure's list, and are given only where an element's atoms differ by 0.05 e or more.", "A Bader charge is not an oxidation state: in a salt it's usually smaller, and in an alloy it also counts how the atoms share the space.", "Our own script averages the atoms' charges, and gives any maximum of the density on a bond between two like atoms of a non-metal or metalloid to those atoms.", "Electrons between the atoms, as in an electride, count as an atom's unless the density has a maximum there.", "The values leave out spin–orbit coupling."], "structure": {"cell": {"a": 4.7, "c": 10.738}, "sites": [["Sr", "2g", 0, 0.5, 0.2456], ["Pt", "1a", 0, 0, 0], ["Pt", "2g", 0, 0.5, 0.6225], ["Sn", "1c", 0.5, 0.5, 0.5], ["Sn", "1d", 0, 0, 0.5], ["Sn", "2g", 0, 0.5, 0.8673], ["Ge", "1b", 0.5, 0.5, 0]], "relaxed_in": "r²SCAN", "starting_structure": "a calculated one from the Alexandria database"}, "values": {"mean_charges_e": {"Sr": 1.44, "Pt": -1.38, "Sn": 0.41, "Ge": -0.4}, "charges_of_unlike_sites_e": {"Pt1": -1.23, "Pt2": -1.45, "Sn1": 0.51, "Sn2": 0.51, "Sn3": 0.32}, "mean_basin_volumes_Å3": {"Sr": 19.6, "Pt": 28.4, "Sn": 22.4, "Ge": 23.1}}, "ground_state": {"method": "r²SCAN", "program": "our DFT code", "energy_above_hull_meV_per_atom": 43, "magnetic_order": "none"}, "run_times": {"this_property": ["Our DFT code, r²SCAN single point with Bader charges (10 atoms, 384 k-points): 41 s on 4 vCPUs (AMD EPYC)."]}}